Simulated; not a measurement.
{"formula": "BaRh(SO4)2", "space_group": "P-1", "property": "relaxed structure and formation energy", "method": {"name": "r²SCAN", "program": "dft", "known_error": "On oxides and halides in our tests, it missed measured formation enthalpies by 0.07 eV per atom and volumes by 1% on average. Its competing phases and elements may have used any of our builds. Put on one zero, their energies agreed within 0.13 meV per atom in nine of ten, but about one magnetic run in fifty ended in another state."}, "notes": ["The hull is built from a list of measured and predicted phases of these elements, in the same method. Most of those were relaxed by a learned potential and then loosely by DFT, which in a few left the potential's cell as it was.", "In our tests the cohesive energies of 22 transition metals missed by 0.4 eV per atom on average, and a compound carries its elements' errors in proportion.", "A label such as O1 counts that element's sites, in the structure's order.", "The formation energy is relative to bcc Ba, fcc Rh, orthorhombic S₈ and O₂ molecules.", "Our list of phases has no other structure of this formula, so none was compared.", "Its gap is called direct or indirect in the zone of the magnetic cell, which is twice as large as the crystal's primitive cell and folds its bands.", "The calculation leaves out spin–orbit coupling, which is strong on Rh, and can change or remove the moments, and with them the order and any gap.", "r²SCAN can choose the wrong magnetic order, or give one to a crystal that really has none."], "caution": "Some of these results are doubtful; see the notes after them.", "structure": {"cell": {"a": 4.746, "b": 4.884, "c": 8.004, "alpha": 81.23, "beta": 85.88, "gamma": 67.66}, "sites": [["Ba", "1a", 0, 0, 0], ["Rh", "1b", 0, 0, 0.5], ["S", "2i", 0.3903, 0.3732, 0.2842], ["O", "2i", 0.2394, 0.2736, 0.4336], ["O", "2i", 0.2716, 0.8078, 0.7097], ["O", "2i", 0.2906, 0.334, 0.1208], ["O", "2i", 0.3355, 0.6912, 0.2837]], "relaxed_in": "r²SCAN", "before_relaxation": {"source": "a calculated one from the Alexandria database", "space_group": "C2/m", "cell": {"a": 8.24, "b": 5.503, "c": 7.922, "beta": 97.72}, "sites": [["Ba", "2a", 0, 0, 0], ["Rh", "2c", 0, 0, 0.5], ["S", "4i", 0.3734, 0, 0.7126], ["O", "4i", 0.2499, 0, 0.5583], ["O", "4i", 0.3038, 0, 0.8773], ["O", "8j", 0.0213, 0.278, 0.2899]]}}, "values": {"formation_energy_eV_per_atom": -1.721, "energy_above_hull_meV_per_atom": 74, "cohesive_energy_eV_per_atom": 4.73, "band_gap_eV": 1.84, "gap_is_direct": false, "least_direct_gap_eV": 1.88, "density_g_per_cm3": 4.23, "volume_Å3_per_atom": 14.13, "magnetic_order": "antiferromagnetic", "kind_of_order_is_decided_in_this_method": true, "net_moment_μB_per_formula_unit": 0.0, "dimensions_of_bonding": 3, "is_polar": false, "nearest_neighbours_Å": {"S–O": 1.46, "Rh–O": 2.05, "Ba–O": 2.69}, "neighbours": {"Ba": "10 O at 2.69 to 3.28 Å", "Rh": "6 O (2 at 2.05, 2 at 2.07 and 2 at 2.53 Å) [RhO₆ octahedron, uneven bonds, angles 81 to 99°]", "S": "4 O at 1.46 to 1.51 Å", "O1": "1 S at 1.46 Å and 1 Rh at 2.05 Å (S–O–Rh 139°)", "O2": "1 S at 1.51 Å, 1 Rh at 2.07 Å (S–O–Rh 128°) and 1 Ba at 2.69 Å", "O3": "1 S at 1.48 Å and 3 Ba (1 at 2.81, 1 at 3.04 and 1 at 3.28 Å)", "O4": "1 S at 1.47 Å, 1 Rh at 2.53 Å and 1 Ba at 2.76 Å"}, "shortest_distances_of_other_pairs_Å": {"Ba–S": 3.49}, "lowest_mixture_of_other_formulas": [{"formula": "BaSO4", "space_group": "Pnma", "share_of_atoms": 0.5, "formation_energy_eV_per_atom": -2.453, "structure_is_from": "the Materials Project"}, {"formula": "Rh2(SO4)3", "space_group": "R-3", "share_of_atoms": 0.422, "formation_energy_eV_per_atom": -1.198, "structure_is_from": "OQMD"}, {"formula": "Rh2O3", "space_group": "Pbcn", "share_of_atoms": 0.059, "formation_energy_eV_per_atom": -0.894, "structure_is_from": "the Materials Project"}, {"formula": "Rh17S15", "space_group": "Pm-3m", "share_of_atoms": 0.019, "formation_energy_eV_per_atom": -0.553, "structure_is_from": "the Materials Project"}], "energy_above_that_mixture_meV_per_atom": 74}, "notes_on_the_results": {"notes": ["A learned potential took the first steps in at least one of the crystal's relaxations, and DFT finished the one that gave this structure. No distortion of lower symmetry was looked for, except any that an order of spins or orbitals brings, so the crystal may be unstable against one.", "The lowest orders that were compared lie within 1 meV per magnetic atom of each other, so in this method the crystal would order only below about 10 K, if at all, unless other pairs of spins couple more strongly.", "The crystal's relaxation began in space group C2/m with 12 atoms in the primitive cell, and didn't keep that symmetry.", "Through its 10 O, Ba shares edges with 6 Ba, 2 Rh and 4 S, and corners with 2 S. Through its 6 O, Rh shares edges with 2 Ba, and corners with 6 S. Through its 4 O, S shares edges with 2 Ba, and corners with 1 Ba and 3 Rh.", "Without a U, the gap in r²SCAN of a compound with moments on an open d shell can be several times too narrow."]}, "run_times": {"relaxation_and_ground_state": ["The learned potential PET-MAD, first guess at the structure, which DFT may not use (12 atoms): 12 s on 4 vCPUs (AMD EPYC).", "r²SCAN single point, 8 runs: from 8 s (12 atoms, 48 k-points, light settings) to 18 s (24 atoms, 24 k-points, spin-polarised, light settings) on 4 vCPUs (AMD EPYC), summing to 1.9 min.", "r²SCAN single point, 24 runs (spin-polarised): from 9 s (12 atoms, 200 k-points, light settings) to 31 s (24 atoms, 112 k-points) on 16 vCPUs, summing to 6.2 min.", "r²SCAN relaxation, 4 runs (spin-polarised): from 9 s (12 atoms, 48 k-points, 2 steps) to 42 s (12 atoms, 256 k-points, 11 steps) on 16 vCPUs, summing to 2.0 min.", "r²SCAN single point, 17 runs (spin-polarised): from 18 s (24 atoms, 24 k-points, light settings) to 5.6 min (24 atoms, 128 k-points) on 4 vCPUs (Intel Xeon), summing to 20 min.", "r²SCAN relaxation, 2 runs (24 atoms, 36 k-points, spin-polarised): 81 s (2 steps) and 4.8 min (3 steps) on 4 vCPUs (Intel Xeon).", "r²SCAN single point with band energies (24 atoms, 128 k-points, bands at 110 k-points, spin-polarised): 66 s on 16 vCPUs (Intel Xeon).", "r²SCAN single point with band energies (24 atoms, 128 k-points, bands at 30 k-points, spin-polarised): 2.5 min on 4 vCPUs (Intel Xeon).", "Together these used 4.5 vCPU-hours."]}}